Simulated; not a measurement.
{"molecule": "Al(CF3)3", "what": "The cross section and rate for the ionisation of tris(trifluoromethyl)aluminium by electrons, with its polarisability, in the gas", "formula": "C3AlF9", "ligands": {"CF3": "trifluoromethyl"}, "about": "Each species is calculated as one molecule in vacuum, in its lowest form found. Molecules are chosen to fill series, and some have never been made.", "series": ["The ions of M(CF3)3, in the gas", "The ions of AlX3, in the gas", "The ions of AlH₃₋ₙ(CF3)ₙ, in the gas", "The ions of AlMe₃₋ₙ(CF3)ₙ, in the gas", "The ions of Al(CF3)ₙ, in the gas", "The ions of Al(CF3)₃₋ₙClₙ, in the gas"], "method": {"structure": "The lowest form found of the neutral, a singlet, from starts that the learned potential OrbMol-v2 proposed. It was relaxed in ωB97X-D3(BJ), in PySCF.", "cross_section": "The binary-encounter-Bethe (BEB) model of Kim and Rudd (Phys. Rev. A 50, 3954), a formula with no fitted constant, on the binding and kinetic energies of Hartree–Fock orbitals from PySCF 2.15.1. Those are in def2-TZVP. The level with the largest share (98%) of the orbital that ωB97X-D3(BJ)'s ion lacks is moved to ωB97M-V's vertical ionisation energy, as is any that lies above that, and the others keep Hartree–Fock's energies, which are often too deep. The rates depend strongly on those levels, so they're rougher than the peak. It's the total over all the ions that a collision gives, but leaves out excitation followed by autoionisation. Orbitals of like energies are listed together. Atoms beyond Ne have that basis uncontracted, and SBKJC core potentials, after Huo and Kim (Chem. Phys. Lett. 319, 576). Ionisation from those cores is left out.", "on_G₀W₀'s_levels": "The same sum, on ωB97X-D3(BJ)'s orbitals in that basis, with their binding energies from PySCF's G₀W₀ (density-fitted, by analytic continuation), and with no level moved. Each estimates a band of the photoelectron spectrum, without spin–orbit coupling, though beyond about 20 eV a real band often breaks up into satellites. Levels that DFT puts deeper than 40 eV only keep DFT's energies, and are marked so. A level's make-up is Löwdin's, in the free atoms' orbitals.", "dipole_and_polarisability": "ωB97M-V without its VV10 term, in PySCF, with all electrons in x2c-TZVPPall and diffuse functions. The polarisability is the electronic part alone, from the dipole in small static fields."}, "checks_against_measurements": ["On 13 measured peak cross sections of main-group molecules (etchants, CO2 and halides of Si, Ga, Ge and Sn), BEB on Hartree–Fock's levels is off by a mean of 1.54 Å² (20.6%), and it misses the limits that were set beforehand (20% in values, 50% in their differences, and 85% of those with the right sign). Its mean signed error is -9.8%, and its largest is 3.71 Å². Its differences between related molecules are 38% off, and 10 of the 11 that are clearly not zero have the right sign. On those 13, BEB on G₀W₀'s levels is off by 22.7%, and misses the limits too. On 7 more (alcohols, oxides of nitrogen and C2H2), which are too few to judge, the two are off by 12.5% and 20.6%, or 16.1% and 19.5% with a rough value for SiMe4.", "The rates, and the cross sections away from the peak, aren't checked.", "On 240 measured photoelectron bands up to 20 eV, of 50 small closed-shell molecules with no metal (matched in order), G₀W₀ is off by a mean of 0.24 eV (1.6%) and at most 1.0 eV, which passes the limit of 3% that was set beforehand. On 58 measured first bands of closed shells, many with heavy atoms, G₀W₀ is off by a mean of 0.15 eV (1.3%) and at most 0.5 eV, which passes the limit of 3% that was set beforehand. Radicals' aren't checked.", "On 16 measured polarisabilities (of hydrides, halides, three metallocenes and OsO4), ωB97M-V is off by a mean of 0.31 Å³ (3.6%), which passes the limit of 6% that was set beforehand, as do its trends. It had no case like this one, so this counts as unchecked."], "doubts": ["Some of these results are doubtful; see the notes after them."], "vertical_ionisation_energy_eV": {"ωB97M-V": 11.95, "PBE0-D3(BJ)": 11.54, "r²SCAN-D4": 11.03, "B2GP-PLYP-D3(BJ)": 12.01}, "Hartree–Fock_orbitals_[binding_eV,kinetic_eV,electrons]": [[13.7, 61.5, 4, "moved to the ionisation energy"], [16.1, 59.2, 2], [18.2, 93.6, 8], [18.5, 90.5, 10], [19.7, 84.7, 12], [22.3, 66.1, 4], [22.5, 74.9, 12], [23.0, 56.6, 2], [26.7, 77.3, 6], [44.7, 105.4, 12], [47.2, 92.0, 6], [313.0, 436.5, 6], [717.1, 1013.4, 18]], "BEB_cross_section_Å²": {"12 eV": 0.00508, "15 eV": 0.355, "20 eV": 1.26, "30 eV": 5.27, "50 eV": 10.5, "70 eV": 12.9, "100 eV": 14.2, "200 eV": 13.4, "500 eV": 9.03, "1000 eV": 5.8}, "its_peak": {"eV": 120, "Å²": 14.4}, "BEB_rate_coefficient_for_Maxwellian_electrons_m³_per_s": {"kT = 2 eV": {"value": 5e-17, "with_the_methods'_highest_and_lowest_ionisation_energies": [4.8e-17, 8.4e-17]}, "kT = 3 eV": {"value": 6e-16, "with_the_methods'_highest_and_lowest_ionisation_energies": [5.9e-16, 8.3e-16]}, "kT = 5 eV": {"value": 6.2e-15, "with_the_methods'_highest_and_lowest_ionisation_energies": [6.1e-15, 7.2e-15]}, "kT = 10 eV": {"value": 5.2e-14, "with_the_methods'_highest_and_lowest_ionisation_energies": [5.1e-14, 5.5e-14]}}, "on_G₀W₀'s_levels": {"G₀W₀_levels_[binding_eV,kinetic_eV,electrons,make-up]": [[12.4, 67.8, 4, "48% F 2p, 24% C 2p"], [14.6, 65.9, 2, "63% F 2p, 21% Al 3s"], [15.6, 96.2, 6, "100% F 2p"], [16.2, 91.6, 12, "98% F 2p"], [17.2, 85.1, 12, "99% F 2p"], [19.7, 60.8, 4, "62% F 2p, 29% C 2p"], [20.4, 76.8, 12, "75% F 2p"], [20.5, 50.2, 2, "49% F 2p, 37% C 2p"], [23.8, 80.9, 6, "54% F 2p, 22% C 2s"], [38.4, 105.9, 12, "83% F 2s"], [40.8, 90.3, 6, "69% F 2s"], [286.4, 435.9, 6, "100% C 1s", "DFT's"], [675.2, 1012.8, 18, "100% F 1s", "DFT's"]], "BEB_cross_section_Å²": {"15 eV": 0.272, "20 eV": 2.06, "30 eV": 7.2, "50 eV": 13.1, "70 eV": 15.7, "100 eV": 16.9, "200 eV": 15.6, "500 eV": 10.4, "1000 eV": 6.63}, "its_peak": {"eV": 114, "Å²": 17.0}, "BEB_rate_coefficient_for_Maxwellian_electrons_m³_per_s": {"kT = 2 eV": 5.3e-17, "kT = 3 eV": 7.8e-16, "kT = 5 eV": 8.5e-15, "kT = 10 eV": 6.8e-14}, "agreement": "Its first level, at 12.41 eV, is 4% above ωB97M-V's vertical ionisation energy. Its peak is 18% above that on Hartree–Fock's levels, and its rate at kT = 3 eV is 29% above theirs."}, "in_ωB97M-V": {"dipole_moment_D": 0.06, "mean_polarisability_Å³": 10.4}, "atoms_in_ωB97X-D3(BJ)_Å": "Al 0.000 0.000 0.000; F -1.517 -0.417 -2.363; C -1.647 -0.532 -1.021; F -1.986 -1.825 -0.767; F -2.716 0.230 -0.663; F 0.979 -0.943 2.460; C 0.000 -0.115 2.006; F -1.169 -0.576 2.514; F 0.221 1.102 2.572; F 2.087 -0.286 -1.859; C 1.625 0.651 -0.988; F 1.330 1.757 -1.724; F 2.661 0.981 -0.182", "notes_on_the_results": {"doubts": ["ωB97M-V probably spreads the hole over the fluorines too widely. For 112 smaller fluorides where r²SCAN is similarly low, its vertical ionisation energy was a median 0.31 eV (2%) below CCSD(T)'s, and mostly 0.1 to 0.5 eV."]}, "run_times": ["ωB97X-D3(BJ) relaxations of a neutral species, with its vibrations, and its single points in four functionals and with spin–orbit coupling, and its ions at that structure, its Hartree–Fock orbitals and its dipole in small fields, in PySCF (13 atoms): 910 s on 16 vCPUs (AMD EPYC).", "ωB97X-D3(BJ) single points of a neutral and its cation, with the neutral's Hartree–Fock orbitals and G0W0 levels, in PySCF (13 atoms): 332 s on 16 vCPUs (AMD EPYC)."]}